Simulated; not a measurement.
{"formula": "C15H12BrNO", "space_group": "P2_1", "property": "refractive index and optical absorption", "method": {"name": "r²SCAN+rVV10 by independent particles, moved to HSE06's gap, without excitons, local fields, phonons or spin–orbit coupling", "program": "dft", "known_error": "In our tests on three crystals of molecules or rare-gas atoms the refractive index was 6 to 9% too high, partly because their relaxed cells are denser than the measured ones."}, "notes": ["Local fields, which are strong in a molecule or a molecular ion, would lower the index most along its bonds, and can halve the birefringence, though they hardly changed a carbonate's.", "The onsets rest on HSE06's gap, which is too narrow in such crystals, and leave out excitons, which lower a real edge and so take back much of that error, or reverse it. In our two tests, that gap lay 0.3 and 0.4 eV above the measured edge of absorption.", "Coordinates of k are in the reciprocal axes of the conventional cell.", "The remaining notes are on the crystal's structure and ground state.", "In a crystal of molecules, the gap in r²SCAN+rVV10 was typically 35 to 45% narrower than by G₀W₀ in our tests."], "values": {"refractive_index_at_long_wavelengths": 2.0, "electronic_permittivity": 4.01, "refractive_index_at_589_nm": 2.26, "refractive_index_at_589_nm_by_polarisation": {"at 31° from c": 1.88, "along b": 2.14, "at 24° from a": 2.69}, "birefringence_at_long_wavelengths": 0.462, "birefringence_at_589_nm": 0.811, "abbe_number": null, "onset_of_direct_absorption_at_1_per_μm_eV": 2.62, "onset_above_band_gap_eV": 0.0, "onset_of_direct_absorption_at_10_per_μm_eV": 2.63, "direct_absorption_at_589_nm_per_μm": 0, "efficiency_of_an_ideal_solar_cell_0.5_μm_thick_by_direct_absorption_percent": 9.9}, "structure": {"cell": {"a": 7.914, "b": 4.598, "c": 16.67, "beta": 96.99}, "sites": [["C", "2a", 0.0701, 0, 0.2658], ["C", "2a", 0.0663, 0.0706, 0.5892], ["C", "2a", 0.0699, 0.5406, 0.136], ["C", "2a", 0.0811, 0.2228, 0.3296], ["C", "2a", 0.076, 0.8451, 0.6468], ["C", "2a", 0.0842, 0.3328, 0.077], ["C", "2a", 0.2096, 0.8629, 0.2465], ["C", "2a", 0.2093, 0.1828, 0.5616], ["C", "2a", 0.2153, 0.6454, 0.1839], ["C", "2a", 0.2387, 0.739, 0.6758], ["C", "2a", 0.2425, 0.2222, 0.064], ["C", "2a", 0.3747, 0.5333, 0.1711], ["C", "2a", 0.3719, 0.0757, 0.5915], ["C", "2a", 0.3834, 0.8498, 0.6489], ["C", "2a", 0.3853, 0.3247, 0.1121], ["H", "2a", 0.0287, 0.7515, 0.9595], ["H", "2a", 0.0576, 0.6588, 0.4332], ["H", "2a", 0.0553, 0.1199, 0.8547], ["H", "2a", 0.0536, 0.4501, 0.7664], ["H", "2a", 0.1992, 0.3549, 0.517], ["H", "2a", 0.2536, 0.5623, 0.7189], ["H", "2a", 0.2548, 0.0586, 0.0184], ["H", "2a", 0.331, 0.9189, 0.2808], ["H", "2a", 0.3709, 0.6119, 0.4095], ["H", "2a", 0.4885, 0.6095, 0.2077], ["H", "2a", 0.5083, 0.7651, 0.6706], ["H", "2a", 0.4928, 0.8721, 0.4671], ["O", "2a", 0.2226, 0.3035, 0.3627], ["N", "2a", 0.4858, 0.6817, 0.4363], ["Br", "2a", 0.3973, 0.6711, 0.9034]], "relaxed_in": "r²SCAN+rVV10", "starting_structure": "a measured one from the Crystallography Open Database"}, "ground_state": {"method": "r²SCAN+rVV10", "program": "dft", "energy_above_hull_meV_per_atom": 232, "magnetic_order": "none"}, "notes_on_the_results": {"notes": ["Every transition is moved up by 0.62 eV, which makes the least direct gap 2.62 eV, as in HSE06. That is also its band gap.", "The transition across r²SCAN+rVV10's least direct gap, at a point near k = (0, 0.46, 0), is allowed: its Kane energy 2|p|²/m is 1.26 eV, as a mean over polarisations. Several states lie at each end, and the Kane energy is summed over those at one end.", "Some polarisation reaches 1 per μm at 2.62 eV, and at 2.78 eV all of them do, a spread of 0.16 eV. The first polarisation lies at 26° from a and the last at 34° from c, 89° apart.", "Up to 10 eV, the mean ε₂, smoothed by 0.1 eV, has 6 peaks, of which the lowest in energy and the most prominent are 6.9 at 2.8 eV, 3.0 at 4.2 eV, 2.8 at 5.9 eV and 1.7 at 8.5 eV.", "The mean index rises by 0.6233 from 656 to 486 nm, for an Abbe number of 2.0, which doesn't count, since the crystal absorbs at or near those wavelengths.", "Sunlight (AM1.5G) offers 4.8 mA/cm² above the band gap of 2.62 eV, of which a film 500 nm thick on a mirror, with no reflection at its front, absorbs 4.6. With only the radiative loss of a perfect absorber with that gap, a film's efficiency would be 9.9%."]}, "run_times": {"this_property": ["HSE06 single point with band energies (60 atoms, 18 k-points, bands at 10 k-points): 1.8 min on 32 vCPUs (Intel Xeon).", "r²SCAN+rVV10 single point with independent-particle optics (60 atoms, 30 k-points, 236 bands, k·p interpolation between the k-points): 32 s on 16 vCPUs (AMD EPYC).", "r²SCAN+rVV10 single point with independent-particle optics (60 atoms, 30 k-points, 1 k-point for the optics, 78 empty bands): 65 s on 16 vCPUs (Intel Xeon).", "Together these used 82 vCPU-minutes."]}}